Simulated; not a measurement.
{"formula": "SrY2S4", "space_group": "Cmcm", "property": "point defect", "of": {"defect": "Zr on Y's site"}, "method": {"name": "DD-RSH-CAM supercell at one k-point, with the atoms held where r²SCAN+rVV10 left them after a search in PBEsol, and corrected for its size", "program": "VASP 6.6.1, with our DFT code for the band gap and the permittivities, and pydefect 0.10.1 for the correction", "known_error": "Seventeen donors' levels were 0.19 eV from measured ones on average, but the six deeper than 0.1 eV were 0.4 off and the worst 1.7."}, "notes": ["Charges from +1 to −1 were calculated, in a supercell of 70 atoms whose images lie 11.8 Å apart. There, at one mean-value k-point, away from Γ, VASP relaxed ten defect structures with PBEsol, and then, with r²SCAN+rVV10, the best at each charge that the defect held. A relaxation stops, often at its first step in the second functional, once it is predicted to gain under 4 meV more in the first or 8 meV in the second, and that gain is counted. One that runs out of steps may have up to 50 meV left. The size correction (after Kumagai and Oba) uses a static permittivity of 14 to 34 by axis.", "VASP then ran DD-RSH-CAM on three of the defect's structures and on the perfect cell, with the atoms held. Those are the states that were stable in r²SCAN or might become so, with any other spin that lay lowest in PBEsol but that neither of the two could hold, and the hybrid hasn't tested any other charge. The valence-band top is the perfect cell's highest level, moved by r²SCAN's step from its k-point to the true top, and the gap of 2.7 eV is DD-RSH-CAM's by our DFT code. DD-RSH-CAM's share of exact exchange falls from 100% at short range to 18% at long range, which is the inverse of the crystal's electronic permittivity, and is half way between at 0.4 Å.", "Only the nearest neighbours are listed, so longer bonds may be left out.", "The remaining notes are on the crystal's structure and ground state.", "The gap in r²SCAN+rVV10 is typically 20 to 30% too narrow, by our tests."], "caution": "Some of these results are doubtful; see the notes after them.", "structure": {"cell": {"a": 3.956, "b": 12.995, "c": 13.351}, "sites": [["Sr", "4c", 0, 0.1124, 0.25], ["Y", "8f", 0, 0.3657, 0.0692], ["S", "4a", 0, 0, 0], ["S", "4c", 0, 0.4491, 0.25], ["S", "8f", 0, 0.2701, 0.615]], "relaxed_in": "r²SCAN+rVV10", "starting_structure": "a calculated one from the Alexandria database"}, "values": {"host_band_gap_eV": 2.73, "stable_charges": [1, 0], "further_charges_may_be_stable": true, "transition_levels": [{"charges": "+1/0", "above_valence_band_eV": 2.37, "below_conduction_band_eV": 0.37}]}, "ground_state": {"method": "r²SCAN+rVV10", "program": "our DFT code", "energy_above_hull_meV_per_atom": 15, "magnetic_order": "none"}, "notes_on_the_results": {"notes": ["As the Fermi level rises through the gap, the defect's charge goes from +1 to 0. (+1/0) lies 2.37 eV above the valence-band top and 0.37 eV below the conduction-band bottom. No negative state was found to be stable in the gap (but no starting structure put a second electron into the first one's distortion).", "Counting from the valence-band top, the study from r²SCAN+rVV10's energies, in HSE06's gap of 2.2 eV, has (+1/0) at 1.86 eV. That puts (+1/0) 0.38 eV below HSE06's conduction-band bottom. That study's energy at a charge of 0 isn't plain r²SCAN's, whose self-interaction tends to spread a carrier. The trapped electron's energy is taken from its orbital, as calculated in the same structure without that carrier.", "At a charge of +1, it has 6 S at 2.49 to 2.70 Å, where Y had 6 S at 2.65 to 2.79 Å. At a charge of 0, with one unpaired electron and 67% of the atoms' spin on one Zr, it has 6 S at 2.52 to 2.70 Å, where Y had 6 S at 2.65 to 2.79 Å.", "With self-interaction taken out, the study in r²SCAN traps an electron 0.38 eV from the conduction-band bottom, at a charge of 0. Methods can differ by half an eV or more on such a carrier, even on one structure.", "Where Zr has a partly filled d or f shell, its levels are less sure, since its structures and spins come from semilocal functionals, and a hybrid too can misplace such a shell. At a charge of −1 the extra electrons spread widely from each of the search's usual starting structures that settled in PBEsol, whose conduction band lies too low. So four distorted starting structures were relaxed again at a k-point where that band lies 0.47 eV higher. None gave a settled structure with those electrons localised in the gap. A DX centre isn't ruled out.", "The remaining notes are on the crystal's structure and ground state.", "The crystal lies 15 meV per atom above another structure of this formula, one from the Materials Project in space group Pnma."]}, "run_times": {"this_property": ["Our DFT code, r²SCAN DFPT permittivity and Born charges with their ground state (14 atoms, 48 k-points, further k-points of its own for the field's response): 25 s on 16 vCPUs (AMD EPYC).", "Our DFT code, RPA@r²SCAN dielectric matrix at one q-point with its ground state (14 atoms, 3 k-points, 1,432 empty bands, 150 eV screening cutoff): 31 s on 16 vCPUs (AMD EPYC).", "Our DFT code, DD-RSH-CAM single point (14 atoms, 24 k-points): 43 s on 16 vCPUs (AMD EPYC).", "Our DFT code, DD-RSH-CAM's screened stand-in single point with band energies (14 atoms, 24 k-points, bands at 1 k-point): 57 s on 16 vCPUs (AMD EPYC).", "Our DFT code, r²SCAN single point, 2 runs (14 atoms): 8 s (24 k-points) and 19 s (180 k-points) on 4 vCPUs (AMD EPYC).", "Our DFT code, r²SCAN single point with band energies (14 atoms, 24 k-points, bands at 82 k-points): 12 s on 16 vCPUs (AMD EPYC).", "Our DFT code, r²SCAN single point with band energies, 3 runs (14 atoms): from 11 s (24 k-points, bands at 10 k-points) to 17 s (96 k-points, bands at 4 k-points) on 4 vCPUs (AMD EPYC), summing to 42 s.", "Our DFT code, HSE06 single point with band energies (14 atoms, 24 k-points, bands at 1 k-point): 65 s on 16 vCPUs (AMD EPYC).", "Our DFT code, r²SCAN DFPT Γ-point phonons, permittivity and Born charges with their ground state (14 atoms, 48 k-points, further k-points of its own for the field's response): 69 s on 16 vCPUs (AMD EPYC).", "Our DFT code, r²SCAN DFPT Γ-point phonons with their ground state (14 atoms, 192 k-points): 68 s on 16 vCPUs (AMD EPYC).", "pydefect, finite-size charge corrections, 17 runs: 2 to 4 s each on 4 vCPUs, summing to 45 s.", "Its runs, timed or not, include those on the perfect crystal, and the semilocal search for the defect's structures."]}}